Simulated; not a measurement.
{"formula": "TlTaO4", "space_group": "P2/c", "property": "refractive index and optical absorption", "method": {"name": "r²SCAN by independent particles, moved to HSE06's gap, without excitons, local fields, phonons or spin–orbit coupling", "program": "dft", "known_error": "In our tests on 54 crystals with direct gaps over 1.2 eV, it missed the refractive index measured below the gap by 3% on average, while Abbe numbers were about a quarter too high, and absorption near the edge was often only half the measured."}, "notes": ["If p, d or f levels of Tl form a band edge, spin–orbit coupling mixes them, which can brighten a weak or forbidden transition, though not one that parity forbids, and can shrink the spread between polarisations.", "The onsets share the error of HSE06's gap. In our tests on 25 oxides of early transition metals to which it gave 2 to 4 eV, HSE06 missed the measured gap, mostly an edge of absorption, by 0.4 eV on average, and was usually too wide.", "Coordinates of k are in the reciprocal axes of the conventional cell.", "The remaining notes are on the crystal's structure and ground state.", "The gap in r²SCAN is typically 20 to 30% too narrow, by our tests."], "structure": {"cell": {"a": 4.98, "b": 5.916, "c": 5.234, "beta": 92.26}, "sites": [["Tl", "2e", 0, 0.1882, 0.25], ["Ta", "2f", 0.5, 0.6716, 0.25], ["O", "4g", 0.2465, 0.1234, 0.6051], ["O", "4g", 0.2922, 0.4034, 0.0554]], "relaxed_in": "r²SCAN", "starting_structure": "a calculated one, made by putting other elements into a structure from the Materials Project or the Crystallography Open Database and relaxing it with the learned potential PET-OMat"}, "values": {"refractive_index_at_long_wavelengths": 2.22, "electronic_permittivity": 4.95, "refractive_index_at_589_nm": 2.3, "refractive_index_at_589_nm_by_polarisation": {"along b": 2.25, "at 8° from c": 2.29, "nearly perpendicular to the bc plane": 2.38}, "birefringence_at_long_wavelengths": 0.11, "birefringence_at_589_nm": 0.129, "abbe_number": 20, "onset_of_direct_absorption_at_1_per_μm_eV": 3.9, "onset_above_band_gap_eV": 0.23, "onset_of_direct_absorption_at_10_per_μm_eV": 4.29, "direct_absorption_at_589_nm_per_μm": 0, "efficiency_of_an_ideal_solar_cell_0.5_μm_thick_by_direct_absorption_percent": 0.1}, "ground_state": {"method": "r²SCAN", "program": "dft", "energy_above_hull_meV_per_atom": 0, "magnetic_order": "none"}, "notes_on_the_results": {"notes": ["Every transition is moved up by 0.96 eV, which makes the least direct gap 3.90 eV, as in HSE06. The band gap in HSE06 is 3.66 eV, and without phonons nothing is absorbed between the two.", "The transition across r²SCAN's least direct gap, at a point near k = (0, 0, 0.25), is weak: its Kane energy 2|p|²/m is 0.91 eV, as a mean over polarisations. The first transition at that point whose mean Kane energy is 1 eV or more lies 0.56 eV higher.", "Some polarisation reaches 1 per μm at 3.90 eV, and at 4.08 eV all of them do, a spread of 0.18 eV. The first polarisation lies along a and the last nearly perpendicular to the ab plane, 86° apart.", "Up to 11 eV, the mean ε₂, smoothed by 0.1 eV, has peaks of 5.3 at 4.9 eV and 6.9 at 6.8 eV."]}, "run_times": {"this_property": ["HSE06 single point with band energies (12 atoms, 60 k-points, bands at 13 k-points): 20 s on 16 vCPUs (AMD EPYC).", "r²SCAN single point with independent-particle optics (12 atoms, 108 k-points, 95 bands, k·p interpolation between the k-points): 90 s on 4 vCPUs (Intel Xeon).", "r²SCAN single point with independent-particle optics (12 atoms, 108 k-points, 1 k-point for the optics, 29 empty bands): 28 s on 4 vCPUs (Intel Xeon).", "Together these used 13 vCPU-minutes."]}}